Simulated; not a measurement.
{"formula": "CaGeS2", "space_group": "P2_1/m", "property": "band gap", "method": {"name": "HSE06, without phonons or spin–orbit coupling, but for the values that name the coupling", "program": "dft", "known_error": "In our tests on 150 semiconductors to which it gave 1 to 4 eV, HSE06 missed the measured gap by 0.3 eV on average, and was up to about 1 eV too narrow in ionic ones."}, "notes": ["HSE06's band edges were sought on its k-mesh, at points where the ground state's bands lie at or near their edges, and where its own levels pointed to a narrower gap. So a place that symmetry doesn't fix is usually taken from those bands, and is only rough.", "Coordinates of k are in the reciprocal axes of the conventional cell."], "caution": "The crystal's structure or ground state is in some doubt; see the notes after the results.", "structure": {"cell": {"a": 4.049, "b": 3.877, "c": 11.181, "beta": 89.63}, "sites": [["Ca", "2e", 0.2482, 0.25, 0.372], ["Ge", "2e", 0.2186, 0.25, 0.8754], ["S", "2e", 0.1681, 0.25, 0.1236], ["S", "2e", 0.2499, 0.25, 0.6283]], "relaxed_in": "r²SCAN+rVV10", "starting_structure": "a calculated one from the Open Quantum Materials Database"}, "values": {"band_gap_eV": 1.49, "gap_type": "indirect, but nearly direct", "valence_top_at": "near k = (0.45, 0, −0.37)", "conduction_bottom_at": "near k = (0.5, 0.07, 0)", "least_direct_gap_eV": 1.5, "least_direct_gap_at": "near k = (0.44, 0, −0.18)", "band_gap_with_spin_orbit_eV": 1.48}, "ground_state": {"method": "r²SCAN+rVV10", "program": "dft", "energy_above_hull_meV_per_atom": 97, "band_gap_eV": 1.18, "magnetic_order": "none"}, "notes_on_the_results": {"notes": ["At their nearest, the two edges' k-points lie 0.25 Å⁻¹ apart.", "The gap with spin–orbit coupling is HSE06's, less the 0.01 eV that the coupling takes from the gap in r²SCAN on this structure.", "The remaining notes are on the crystal's structure and ground state.", "The crystal's relaxation moved far from the starting structure.", "The crystal's strongest bonds, judged by their lengths, formed layers before its relaxation, and now form a three-dimensional network."]}, "run_times": {"this_property": ["HSE06 single point with band energies (8 atoms, 96 k-points, bands at 9 k-points): 22 s on 16 vCPUs (AMD EPYC).", "r²SCAN single point, 2 runs (8 atoms): 5 s (50 k-points) and 16 s (240 k-points) on 4 vCPUs.", "r²SCAN single point with band energies, 6 runs (8 atoms, 50 k-points): from 7 s (bands at 15 k-points) to 15 s (bands at 83 k-points) on 4 vCPUs, summing to 66 s.", "r²SCAN+SOC single point with band energies (8 atoms, 50 k-points, with a search for the band edges over many further k-points): 11 s on 16 vCPUs (AMD EPYC).", "Together these used 15 vCPU-minutes.", "Of these, the runs added for a study of the band edges with spin–orbit coupling (methods run: r²SCAN, r²SCAN+SOC) used 8.7 vCPU-minutes.", "A calculation may also rest on runs that weren't added for it."]}}